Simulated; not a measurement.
{"formula": "RbAg5Cl8", "space_group": "P-1", "property": "effective masses", "method": {"name": "r²SCAN+rVV10 without spin–orbit coupling or phonons, as the bare bands' conductivity masses, averaged over each edge's carriers at 300 K", "program": "The DFT code and BoltzTraP2 26.3.1", "known_error": "Our tests don't cover masses that fail their checks, or that are from a gap under 0.1 eV."}, "notes": ["The remaining notes are on the crystal's structure and ground state.", "r²SCAN+rVV10 can choose the wrong magnetic order, or give one to a crystal that really has none."], "caution": "Some of these results are doubtful; see the notes after them.", "structure": {"cell": {"a": 4.042, "b": 8.962, "c": 9.667, "alpha": 75.17, "beta": 78.6, "gamma": 86.34}, "sites": [["Rb", "1a", 0, 0, 0], ["Ag", "1e", 0.5, 0.5, 0], ["Ag", "2i", 0.0915, 0.4614, 0.6862], ["Ag", "2i", 0.21, 0.8382, 0.5889], ["Cl", "2i", 0.1298, 0.6736, 0.8457], ["Cl", "2i", 0.2849, -0.0047, 0.3253], ["Cl", "2i", 0.2956, 0.3398, 0.4715], ["Cl", "2i", 0.4638, 0.6948, 0.1508]], "relaxed_in": "r²SCAN+rVV10", "starting_structure": "a calculated one from the Alexandria database"}, "values": {"electron_mass_mₑ": null, "hole_mass_mₑ": null}, "ground_state": {"method": "r²SCAN+rVV10", "program": "dft", "energy_above_hull_meV_per_atom": 40, "magnetic_order": "antiferromagnetic"}, "notes_on_the_results": {"notes": ["Carrier masses, by BoltzTraP2 on the DFT code's bands in r²SCAN+rVV10 without spin–orbit coupling, whose gap is 0.09 eV. They are averaged over the carriers in all of a band edge's valleys at 300 K, with one relaxation time. Below, k is in the reciprocal axes of the conventional cell. The figures in these notes are only a guide, and aren't given as values.", "Electrons, whose edge lies at a point near k = (0.33, −0.13, 0.19): 1.83 mₑ at 9° from [1−10], 3.09 at 11° from the normal to the ab plane and 19.5 at 32° from a, with a harmonic mean of 3.26. Their density-of-states mass, with all bands and valleys, is 5.72 mₑ. At the edge's own wavevector, the next band of its spin lies 4.84 eV higher. Among the states within 0.1 eV of the edge, that vertical distance falls to about 3.09 eV.", "Holes, whose edge lies at a point near k = (0.09, 0.37, 0.01): 1.18 mₑ at 18° from [10−1], 4.16 at 19° from [01−1] and 11.0 at 23° from a, with a harmonic mean of 2.54. Their density-of-states mass, with all bands and valleys, is 7.35 mₑ. At the edge's own wavevector, the next band of its spin lies 0.28 eV lower. Among the states within 0.1 eV of the edge, that vertical distance falls to about 0.11 eV.", "With a gap under 0.1 eV the masses are unsure, since a slight error in the levels could close it, or change a light mass greatly.", "The remaining notes are on the crystal's structure and ground state.", "In r²SCAN+rVV10, a gap as narrow as this crystal's is often half the real one, or less."]}, "run_times": {"this_property": ["r²SCAN+rVV10 single point with band energies, 6 runs (14 atoms, 288 k-points, spin-polarised): from 62 s (bands at 82 k-points) to 3.1 min (bands at 320 k-points) on 16 vCPUs, summing to 12 min.", "BoltzTraP2, band interpolation and Boltzmann transport (14 atoms, 10 bands, 587 irreducible k-points): 10 s on 4 vCPUs (AMD EPYC).", "Together these used 3.2 vCPU-hours."]}}